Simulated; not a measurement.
{"material": "amorphous Si₆₂Y₃₈ oxide", "nominal_atomic_percent": {"O": 64.41, "Si": 22.06, "Y": 13.52}, "how_its_cells_were_made": "The learned potential PET-MAD-S 1.6 cooled 6 melts of about 103 atoms (starting temperature 3700 to 4300 K) at 80 to 94 K/ps, with its pressure corrected to DFT's, to 45% of their starting temperature, and then to 300 K in a few ps. VASP, in r²SCAN+rVV10 without spin, then relaxed each glass's atoms and volume at 0 K. Springs kept the hot anions from pairing. So fast a quench leaves more disorder than a real glass has, and the composition may really crystallise or unmix.", "cell": "Number 5 of 6. One cell's values scatter about the glass's.", "atoms_in_the_cell": {"O": 67, "Si": 23, "Y": 14}, "structure": {"method": "A learned potential's quench, last relaxed in r²SCAN+rVV10 by our DFT code.", "cubic_cell_side_angstrom": 11.133, "positions_angstrom": {"O": [[5.2, 9.4, 1.54], [7.23, 4.89, 6.57], [9.38, 0.32, 0.32], [6.91, 10.54, 11.02], [0.53, 6.7, 10.7], [10.87, 7.99, 8.36], [2.68, 9.73, 1.78], [8.96, 4.2, 8.28], [9.01, 9.01, 10.09], [3.78, 7.01, 1.69], [9.46, 8.51, 5.84], [4.56, 2.32, 4.86], [7.04, 0.32, 7.53], [7.34, 7.4, 1.09], [10.92, 7.61, 3.99], [7.31, 10.63, 2.47], [1.47, 2.42, 3.13], [9.85, 7.07, 1.43], [3.16, 5.31, 3.59], [4.13, 0.2, 3.27], [0.67, 0.19, 1.92], [1.34, 9.39, 6.42], [3.08, 4.45, 8.82], [9.47, 9.83, 3.45], [9.84, 1.51, 8.49], [3.72, 8.9, 7.83], [3.08, 4.53, 1.18], [2.41, 7.08, 5.41], [8.45, 7.23, 8.16], [11.09, 3.58, 9.56], [1.17, 6.3, 2.05], [9.54, 5.61, 5.88], [8.92, 1.18, 4.06], [8.28, 7.45, 3.84], [4.34, 0.15, 0.03], [3.8, 2.32, 9.87], [0.12, 0.64, 5.85], [4.35, 8.78, 3.78], [2.59, 0.54, 5.41], [1.5, 3.0, 7.28], [8.73, 2.63, 10.47], [8.36, 2.3, 1.87], [5.65, 6.57, 4.89], [8.46, 5.09, 2.07], [1.42, 10.56, 10.59], [0.84, 5.01, 4.83], [7.6, 10.62, 5.2], [9.42, 2.92, 6.15], [1.72, 0.22, 7.96], [8.6, 5.72, 10.54], [10.05, 3.42, 3.62], [5.2, 8.98, 10.02], [1.06, 5.66, 7.61], [0.34, 8.86, 1.16], [6.34, 8.89, 6.59], [5.26, 6.81, 8.52], [5.01, 10.91, 5.74], [5.7, 3.73, 8.44], [2.25, 1.78, 0.59], [5.11, 4.56, 10.73], [5.51, 4.86, 2.35], [10.89, 2.4, 0.96], [7.42, 3.4, 4.18], [2.92, 7.69, 9.84], [4.77, 2.54, 1.21], [3.13, 4.71, 6.15], [9.25, 10.04, 7.86]], "Si": [[4.1, 0.8, 4.8], [2.16, 4.47, 7.48], [1.33, 10.15, 1.02], [4.3, 7.99, 9.09], [4.69, 4.18, 1.17], [9.66, 2.97, 9.16], [4.04, 9.84, 2.63], [6.44, 10.48, 6.38], [3.85, 1.64, 0.26], [4.45, 3.79, 9.39], [2.78, 5.87, 2.07], [0.3, 7.25, 1.01], [8.45, 6.21, 0.94], [5.41, 10.04, 0.06], [8.77, 4.33, 6.55], [2.36, 5.55, 4.96], [9.33, 8.57, 8.55], [8.21, 10.89, 3.7], [8.62, 2.71, 3.41], [9.54, 8.4, 4.24], [1.05, 1.76, 1.77], [9.36, 1.88, 0.69], [1.46, 11.0, 6.38]], "Y": [[8.57, 9.42, 1.09], [5.55, 4.23, 4.69], [7.59, 7.12, 5.99], [6.9, 5.5, 8.98], [9.19, 0.7, 6.46], [0.53, 2.74, 5.03], [4.28, 8.19, 5.85], [1.44, 1.85, 9.27], [10.58, 5.84, 9.2], [8.26, 0.03, 9.48], [10.05, 5.6, 3.47], [1.69, 9.16, 8.88], [0.33, 7.4, 6.17], [5.7, 7.19, 2.66]]}}, "density": {"method": "The volume that VASP's r²SCAN+rVV10 gave after the learned potential's quench.", "known_error": "It was 4% from the measured density (root mean square) in 45 oxide glasses and dense films.", "g_per_cm3": 3.57}, "thermal_conductivity": {"method": "Calculated by the harmonic theory of Allen and Feldman, in r²SCAN+rVV10 without spin, by our plane-wave PAW DFT code. That relaxed the cell's atoms again at its volume, to 0.003 eV/Å, and found its force constants by perturbation theory, at 500 eV and Γ. They were interpolated to 4×4×4 wavevectors, with the long-ranged forces of the Born charges. A mode's diffusivity sums its couplings to the others by the heat flux, and we gave that sum's delta function a Gaussian's standard deviation of 1.3 meV, which is four spacings of the lower half of the modes. The modes have Bose–Einstein statistics, and the structure is frozen at every temperature. Anharmonicity, the long free paths of sound waves, any electrons' heat and a film's interfaces are left out.", "known_error": "It usually reads low, and it failed its check on films. For about 55 bulk oxide glasses at room temperature, it gave a median 0.8 of the measured value, and 0.65 to 1.1 for eight in ten. About a quarter of those were measured as diffusivities, which we multiplied by our own heat capacities. For 19 oxide and nitride films the median was 0.8 too, but that range was 0.5 to 1.6, and it predicted the changes between one laboratory's films no better than assuming none. In–Zn and In–Ga–Zn oxides read 0.45 to 0.75, and no oxide of Hf or Zr could be checked. Other temperatures are nearly unchecked, and the cold values can be much lower still, as Si₃N₄'s was at 100 K.", "at_300_k_w_per_m_k": 0.765, "along_x_y_and_z_at_300_k_w_per_m_k": [0.676, 0.799, 0.821], "by_temperature_w_per_m_k": {"100 K": 0.419, "150 K": 0.559, "200 K": 0.652, "250 K": 0.717, "300 K": 0.765, "400 K": 0.83, "500 K": 0.871, "600 K": 0.897}}, "dielectric_response": {"method": "Perturbation theory in r²SCAN+rVV10 by our DFT code, on a shifted 2×2×2 mesh, with the ions' part from the harmonic modes at Γ. One soft mode can dominate that part in a cell.", "known_error": "These weren't themselves checked against measurements. In 356 oxide cells both constants were a median 2% above those of a method in VASP, whose static constant erred by about 25% against measured oxides. That one was 1.6 to 1.8 times too high for five of nine films with much La or Zr, and only 0.4 to 0.6 of the four highest measured constants, those of Nb₂O₅, SrTa₂O₆, LaLuO₃ and a bismuth borate.", "electronic_dielectric_constant": 2.88, "static_dielectric_constant": 9.39, "mean_born_charges_e": {"O": -1.87, "Si": 3.25, "Y": 3.62}}, "run_times": ["r²SCAN+rVV10 relaxation, perturbation theory with a field and Allen–Feldman sums in our DFT code (104 atoms): 717 s on 16 vCPUs (AMD EPYC)."]}